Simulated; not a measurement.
{"formula": "Ba6O5Se", "space_group": "C2/m", "property": "effective masses", "method": {"name": "r²SCAN without spin–orbit coupling or phonons, as the bare bands' conductivity masses, averaged over each edge's carriers at 300 K", "program": "The DFT code and BoltzTraP2 26.3.1", "known_error": "In our tests against HSE06 with spin–orbit coupling, r²SCAN's mean masses were 8% off for the electrons of 12 semiconductors and 13% off for the holes of nine, which were mostly too light."}, "notes": ["A carrier's mass is the harmonic mean over directions.", "The distance to the next band is the least at one k-point, among the states within 0.1 eV of the edge.", "Coordinates of k are in the reciprocal axes of the conventional cell.", "The remaining notes are on the crystal's structure and ground state.", "The gap in r²SCAN is typically 20 to 30% too narrow, by our tests."], "structure": {"cell": {"a": 7.066, "b": 12.195, "c": 7.042, "beta": 109.87}, "sites": [["Ba", "4i", 0.2431, 0, 0.792], ["Ba", "8j", 0.2172, 0.1843, 0.2508], ["O", "2a", 0, 0, 0], ["O", "4g", 0, 0.3364, 0], ["O", "4h", 0, 0.1754, 0.5], ["Se", "2d", 0, 0.5, 0.5]], "relaxed_in": "r²SCAN", "starting_structure": "a calculated one from the Alexandria database"}, "values": {"electron_mass_mₑ": 0.54, "electron_masses_by_direction_mₑ": {"along [101]": 0.44, "along b": 0.46, "at 2° from [10−1]": 0.91}, "electron_density_of_states_mass_mₑ": 0.73, "effective_density_of_conduction_states_at_300_K_per_cm3": 1.5e+19, "conduction_bottom_at": "zone-boundary point k = (0, 1, 0)", "distance_to_the_next_conduction_band_eV": 0.72, "hole_mass_mₑ": 1.1, "hole_masses_by_direction_mₑ": {"along [10−1]": 0.42, "along [101]": 6.0, "along b": 9.9}, "hole_density_of_states_mass_mₑ": 4.9, "effective_density_of_valence_states_at_300_K_per_cm3": 2.7e+20, "valence_top_at": "zone-boundary point k = (0.5, 0.5, −0.5)", "distance_to_the_next_valence_band_eV": 0.03}, "ground_state": {"method": "r²SCAN", "program": "dft", "energy_above_hull_meV_per_atom": 96, "magnetic_order": "none"}, "run_times": {"this_property": ["r²SCAN single point with band energies, 6 runs (12 atoms, 36 k-points): from 5 s (bands at 64 k-points) to 19 s (bands at 320 k-points) on 16 vCPUs (AMD EPYC), summing to 82 s.", "BoltzTraP2, band interpolation and Boltzmann transport (12 atoms, 8 bands, 708 irreducible k-points): 29 s on 4 vCPUs (AMD EPYC).", "Together these used 24 vCPU-minutes."]}}